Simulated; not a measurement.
{"reaction": "Ta(NtBu)(NMe2)3 + HF → Ta(NtBu)F(NMe2)2 + HNMe2", "what": "Exchange of NMe2 in (tert-butylimido)tris(dimethylamido)tantalum with HF, in the gas", "ligands": {"NtBu": "tert-butylimido", "NMe2": "dimethylamido"}, "about": "Each species is calculated as one uncharged molecule in vacuum, in its lowest form found, whatever its form in a real solid, liquid or vapour. Molecules are chosen to fill series, and some have never been made.", "series": ["Exchange of X in Ta(NtBu)X3 with HF, in the gas", "Exchange of NMe2 in Ta(NtBu)(NMe2)3 with a co-reactant, in the gas"], "method": {"program": "The DFT code, in Gaussian basis sets, with all electrons and scalar relativity (X2C).", "structures": "Shapes, conformers and spins were searched with the learned potential OrbMol-v2. The lowest few of each spin were then relaxed in PBE0-D3(BJ), which also gave the harmonic vibrations. That used x2c-TZVPPall on C and H, and the energies' basis on other atoms.", "energies": "Single points on those structures, each with a search for lower electronic states, in x2c-TZVPPall (quadruple zeta from K on) with added diffuse functions, and with no counterpoise correction. Open shells are unrestricted, and so is a singlet where that lowers it. Each species has the spin that is lowest in ωB97M-V, which is the main method. ωB97M(2) is a double hybrid.", "CCSD(T)": "On restricted Hartree–Fock orbitals, in x2c-TZVPPall, plus MP2's change on going to x2c-QZVPPall with added diffuse functions. Hf to Hg instead have cc-pwCVTZ-PP and cc-pwCVQZ-PP, with core potentials. The valence is correlated, with any shells just under it, and the rest is frozen. It isn't extrapolated to a complete basis.", "thermal_terms": "An ideal gas at 1 bar, of rigid rotors with PBE0-D3(BJ)'s unscaled harmonic vibrations. The entropy of modes under about 100 cm⁻¹ is damped by Grimme's formula. Only one conformer counts, so entropies and free energies of floppy molecules are rough. All the methods share these terms, and the spin–orbit shift.", "charges_and_bond_orders": "Intrinsic charges and spin populations come from the DFT code's own form of intrinsic atomic orbitals, and bond orders are Wiberg–Mayer indices in similar orbitals.", "spin_orbit_coupling": "Its shift is that of self-consistent two-component PBE0, in a triple-zeta basis with spin–orbit core potentials on heavy atoms. A light degenerate radical has its first-order lowering instead, and a free F, Cl or Br atom has its hydride's shift plus that lowering (an atom's from the DFT code's built-in PBE atom)."}, "check_against_measurements": "This reaction counts as unchecked, as the check had too few cases like it. On 30 measured exchange enthalpies (nearly all the mean, per ligand, of replacing all of a centre's halides, methyls or hydrides with HF or water), ωB97M-V is off by a mean of 5 kJ/mol (11%), and passes the marks that were set beforehand.", "check_of_the_search": "Of 139 random reactions that were searched again, with 2.5 times the effort and other random starts, 0 of 263 species and 2 of 32 saddles came out over 4 kJ/mol lower. The largest fall in a barrier was 41 kJ/mol (13%). The reaction enthalpies moved by a mean of 0.1 kJ/mol (0.04%). That leaves out 1 whose repeat hadn't ended.", "products_less_reactants": {"enthalpy_at_298_K_kJ_per_mol": {"ωB97M-V": -90.1, "PBE0-D3(BJ)": -85.9, "r²SCAN-D4": -95.0, "ωB97M(2)": -84.5, "CCSD(T)": -83.9}, "agreement": "The 5 values agree on its sign. They span 11 kJ/mol, or 12% of ωB97M-V's.", "its_parts_kJ_per_mol": {"ωB97M-V electronic energy": -96.7, "spin–orbit shift": 0.6, "PBE0-D3(BJ) zero-point energy": 10.5, "heating to 298 K": -4.5}, "PBE0-D3(BJ)_entropy_at_298_K_J_per_mol_K": 39, "ωB97M-V_Gibbs_energy_at_1_bar_kJ_per_mol": {"298 K": -102, "500 K": -110, "700 K": -119}, "D3(BJ)_dispersion's_part_of_PBE0's_value_kJ_per_mol": 16.2}, "barrier": {"path": "One step, in the reactant's spin, in which one molecule of the co-reactant binds to the centre, and passes a hydrogen to the leaving ligand's donor atom. No other mechanism was searched, and one may be faster. Any complex of the two reactants isn't calculated here. Where a Lewis acid meets a base such as NH3 or H2O, the barrier from their complex can be higher by 100 kJ/mol or more.", "search": "It's the lowest found in 48 tries with the learned potential OrbMol-v2, refined in PBE0-D3(BJ). Only the potential's own saddle, which lies close by, was followed downhill to both sides.", "check_against_measurements": "This kind of step is unchecked, as the check had no such case. A check on 9 measured activation energies (of β-hydride elimination from alkyls of B, Al and Ga, and of the decay of SiH4, Si2H6 and GeH4) missed its marks, as only 5 gave a saddle in PBE0. With ωB97M-V added for such saddles, 9 of the same cases give one, and ωB97M-V is off by a mean of 10 kJ/mol (6.3%), and most on Si2H6, whose saddle lies under its products. Its changes between like molecules are 83% off, and too few are clear for a verdict.", "notes": ["The saddle lies below the separate reactants, which first bind to each other."], "from_the_separate_reactants_to_the_saddle_without_tunnelling": {"enthalpy_at_298_K_kJ_per_mol": {"ωB97M-V": -29.7, "PBE0-D3(BJ)": -32.3, "r²SCAN-D4": -41.6, "ωB97M(2)": -30.9, "CCSD(T)": -27.8}, "agreement": "The 5 values agree on its sign. They span 14 kJ/mol, or 46% of ωB97M-V's.", "its_parts_kJ_per_mol": {"ωB97M-V electronic energy": -29.4, "spin–orbit shift": 0.2, "PBE0-D3(BJ) zero-point energy": 5.5, "heating to 298 K": -5.9}, "PBE0-D3(BJ)_entropy_at_298_K_J_per_mol_K": -143, "ωB97M-V_Gibbs_energy_at_1_bar_kJ_per_mol": {"298 K": 13, "500 K": 42, "700 K": 72}, "D3(BJ)_dispersion's_part_of_PBE0's_value_kJ_per_mol": -9.8}, "saddle_in_PBE0-D3(BJ)": {"imaginary_wavenumber_cm⁻¹": 192, "breaking": [{"bond": "F–H", "length_Å": 1.071, "order": 0.44}, {"bond": "Ta–N", "length_Å": 2.122, "order": 0.59}], "forming": [{"bond": "N–H", "length_Å": 1.364, "order": 0.36}, {"bond": "Ta–F", "length_Å": 2.716, "order": 0.09}], "moving_hydrogen's_intrinsic_charge_e": 0.38, "centre's_intrinsic_charge_e": 1.42, "atoms_Å": "Ta 0.000 0.000 0.000; C -1.839 -1.529 -2.988; C -1.592 -2.203 -1.639; C -2.927 -2.446 -0.933; C -0.863 -3.530 -1.846; N -0.786 -1.353 -0.816; H -2.373 -0.589 -2.844; H -2.434 -2.171 -3.642; H -0.889 -1.314 -3.481; H -3.582 -3.068 -1.547; H -3.423 -1.494 -0.739; H -2.764 -2.953 0.020; H -0.669 -4.010 -0.886; H -1.462 -4.209 -2.458; H 0.092 -3.364 -2.349; C 2.276 -2.061 0.399; N 1.705 -0.752 0.608; C 2.539 0.079 1.448; H 2.429 -2.581 1.354; H 1.614 -2.658 -0.223; H 3.254 -1.988 -0.094; H 2.082 1.059 1.623; H 3.523 0.254 0.992; H 2.703 -0.384 2.429; C -0.517 2.076 -2.174; N 0.395 1.569 -1.170; C 1.702 2.169 -1.313; H -1.512 1.657 -2.039; H -0.163 1.839 -3.186; H -0.603 3.167 -2.097; H 2.408 1.779 -0.579; H 2.123 1.980 -2.310; H 1.649 3.258 -1.183; C -1.557 -0.687 2.606; N -1.072 0.409 1.785; C -0.631 1.533 2.595; H -1.956 -1.477 1.971; H -0.759 -1.115 3.224; H -2.354 -0.345 3.278; H -0.311 2.360 1.956; H -1.448 1.903 3.225; H 0.201 1.264 3.257; F -2.471 1.128 -0.022; H -2.020 0.846 0.907"}}, "rates": {"method": "Transition-state theory for this one path, with no tunnelling or recrossing, for a free precursor molecule in 100 Pa of the co-reactant. It's capped where the step or its reverse would outrun the collisions of hard spheres 5 Å across. Where the two bind by over about 90 kJ/mol, most of the precursor can be held as their complex, and reacts more slowly than this. It's the forward rate alone, in the high-pressure limit, so a small molecule at a reactor's pressure can be far slower, and a surface far faster. The rates aren't checked against measurements, and an error of 10 kJ/mol changes one 8-fold at 300 °C. The methods share their entropies, whose error can be tenfold too, and isn't in the spread.", "200 °C": {"log10_of_the_rate_per_s": {"ωB97M-V": 5.8, "PBE0-D3(BJ)": 6.1, "r²SCAN-D4": 6.9, "ωB97M(2)": 5.9, "CCSD(T)": 5.6}, "spread_across_methods_in_powers_of_ten": 1.4, "at the cap that the reactants' meeting sets": ["r²SCAN-D4"], "in_ωB97M-V": {"set_by": "the saddle", "ΔH_kJ_per_mol": -31, "log10_of_the_prefactor_of_exp(−ΔH/RT)_per_s": 2.3}}, "300 °C": {"log10_of_the_rate_per_s": {"ωB97M-V": 5.2, "PBE0-D3(BJ)": 5.5, "r²SCAN-D4": 6.3, "ωB97M(2)": 5.4, "CCSD(T)": 5.1}, "spread_across_methods_in_powers_of_ten": 1.3, "in_ωB97M-V": {"set_by": "the saddle", "ΔH_kJ_per_mol": -32, "log10_of_the_prefactor_of_exp(−ΔH/RT)_per_s": 2.3}}, "400 °C": {"log10_of_the_rate_per_s": {"ωB97M-V": 4.9, "PBE0-D3(BJ)": 5.1, "r²SCAN-D4": 5.8, "ωB97M(2)": 5.0, "CCSD(T)": 4.7}, "spread_across_methods_in_powers_of_ten": 1.1, "in_ωB97M-V": {"set_by": "the saddle", "ΔH_kJ_per_mol": -32, "log10_of_the_prefactor_of_exp(−ΔH/RT)_per_s": 2.4}}}, "species": [{"species": "Ta(NtBu)(NMe2)3", "name": "(tert-butylimido)tris(dimethylamido)tantalum", "formula": "C10H27N4Ta", "spin": "singlet", "starts_relaxed": {"by the learned potential": 40, "by DFT, until clearly higher": 2}, "in_PBE0-D3(BJ)": {"bonds_to_the_centre": [{"ligand": "NtBu", "count": 1, "distances_Å": {"Ta–N": 1.77}, "bond_order": 2.04, "relaxed_force_constant_N_per_m": 739, "ligand's_intrinsic_charge_e": -0.42}, {"ligand": "NMe2", "count": 3, "distances_Å": {"Ta–N": 1.995}, "bond_order": 0.92, "relaxed_force_constant_N_per_m": 334, "ligand's_intrinsic_charge_e": -0.32}], "angles_degrees": {"N–Ta–N": [109, 110]}, "centre's_charge_e": {"intrinsic": 1.39, "Bader": 2.56}, "dipole_moment_D": 1.49, "highest_filled_level_eV": -5.67, "orbital_gap_eV": 5.37, "zero_point_energy_kJ_per_mol": 975.5, "entropy_at_298_K_J_per_mol_K": 642, "strongest_harmonic_infrared_bands_[cm⁻¹,km/mol]": [[993, 349], [1296, 214], [1348, 381], [2973, 636], [3010, 238]], "atoms_Å": "Ta 0.000 0.000 0.000; C -1.579 -1.748 -3.206; C -1.456 -2.238 -1.763; C -2.850 -2.506 -1.194; C -0.635 -3.526 -1.729; N -0.805 -1.238 -0.975; H -2.157 -0.823 -3.243; H -2.077 -2.494 -3.831; H -0.589 -1.553 -3.624; H -3.369 -3.270 -1.777; H -3.447 -1.592 -1.213; H -2.776 -2.849 -0.161; H -0.540 -3.887 -0.703; H -1.109 -4.308 -2.328; H 0.366 -3.347 -2.126; C 2.385 -1.965 0.355; N 1.836 -0.636 0.449; C 2.827 0.326 0.871; H 2.770 -2.307 1.326; H 1.623 -2.668 0.024; H 3.221 -2.004 -0.358; H 2.416 1.340 0.899; H 3.684 0.350 0.183; H 3.214 0.099 1.874; C 0.323 2.935 -0.370; N 0.094 1.688 -1.059; C -0.108 1.885 -2.472; H 0.434 2.784 0.709; H -0.515 3.632 -0.508; H 1.234 3.437 -0.728; H -0.289 0.933 -2.967; H -0.968 2.542 -2.666; H 0.770 2.353 -2.939; C -2.407 -0.115 1.968; N -1.057 0.290 1.666; C -0.423 0.926 2.796; H -2.859 -0.601 1.106; H -2.436 -0.818 2.813; H -3.030 0.748 2.242; H 0.616 1.192 2.576; H -0.944 1.848 3.090; H -0.401 0.263 3.672"}}, {"species": "HF", "name": "hydrogen fluoride", "formula": "HF", "smiles": "F", "spin": "singlet"}, {"species": "Ta(NtBu)F(NMe2)2", "name": "(tert-butylimido)bis(dimethylamido)fluorotantalum", "formula": "C8H21FN3Ta", "spin": "singlet", "starts_relaxed": {"by the learned potential": 32, "by DFT, until clearly higher": 2}, "in_PBE0-D3(BJ)": {"bonds_to_the_centre": [{"ligand": "NtBu", "count": 1, "distances_Å": {"Ta–N": 1.764}, "bond_order": 2.06, "relaxed_force_constant_N_per_m": 758, "ligand's_intrinsic_charge_e": -0.4}, {"ligand": "F", "count": 1, "distances_Å": {"Ta–F": 1.907}, "bond_order": 0.69, "relaxed_force_constant_N_per_m": 380, "ligand's_intrinsic_charge_e": -0.54}, {"ligand": "NMe2", "count": 2, "distances_Å": {"Ta–N": 1.975}, "bond_order": 0.98, "relaxed_force_constant_N_per_m": 361, "ligand's_intrinsic_charge_e": -0.28}], "angles_degrees": {"F–Ta–N": [109, 110, 115], "N–Ta–N": [106, 111]}, "centre's_charge_e": {"intrinsic": 1.51, "Bader": 2.63}, "dipole_moment_D": 2.33, "highest_filled_level_eV": -6.26, "orbital_gap_eV": 5.91, "zero_point_energy_kJ_per_mol": 767.7, "entropy_at_298_K_J_per_mol_K": 583, "strongest_harmonic_infrared_bands_[cm⁻¹,km/mol]": [[623, 120], [990, 165], [1300, 140], [1348, 346], [2986, 385]], "atoms_Å": "Ta 0.000 0.000 0.000; C -0.837 -3.256 -1.900; C -0.629 -3.097 -0.395; C -1.898 -3.513 0.349; C 0.540 -3.972 0.059; N -0.335 -1.729 -0.091; H -1.665 -2.628 -2.235; H -1.063 -4.294 -2.156; H 0.061 -2.952 -2.441; H -2.144 -4.557 0.141; H -2.740 -2.892 0.039; H -1.761 -3.399 1.426; H 0.702 -3.862 1.133; H 0.341 -5.024 -0.155; H 1.455 -3.682 -0.460; F -0.023 0.912 -1.675; C 2.314 1.493 1.001; N 1.795 0.156 0.810; C 2.683 -0.850 1.337; H 1.655 2.247 0.558; H 3.293 1.609 0.519; H 2.429 1.738 2.065; H 2.267 -1.841 1.171; H 3.668 -0.799 0.854; H 2.840 -0.715 2.415; C -2.432 0.111 1.946; N -1.389 0.754 1.185; C -1.343 2.180 1.425; H -2.444 -0.957 1.740; H -2.283 0.255 3.025; H -3.417 0.527 1.694; H -0.578 2.666 0.809; H -2.299 2.654 1.171; H -1.119 2.411 2.475"}}, {"species": "HNMe2", "name": "dimethylamine", "formula": "C2H7N", "smiles": "CNC", "spin": "singlet"}], "run_times": ["search over shapes, conformers and spins, with the learned potential OrbMol-v2, 4 runs (2 to 42 atoms): 10 to 452 s each on 4 vCPUs (AMD EPYC).", "PBE0-D3(BJ) relaxations and vibrations, in the DFT code, 2 runs (34 to 42 atoms): 498 to 636 s each on 16 vCPUs (AMD EPYC).", "single points in four functionals, with PBE0's charges and bond orders, in the DFT code, 3 runs (34 to 44 atoms): 242 to 431 s each on 16 vCPUs (AMD EPYC).", "PBE0-D3(BJ) relaxations and vibrations, in the DFT code, 2 runs (2 to 10 atoms): 4 to 17 s each on 4 vCPUs (AMD EPYC).", "single points in four functionals, with PBE0's charges and bond orders, in the DFT code, 2 runs (2 to 10 atoms): 9 to 28 s each on 4 vCPUs (AMD EPYC).", "PBE0 single points without and with spin–orbit coupling, in the DFT code, 3 runs (34 to 44 atoms): 31 to 76 s each on 16 vCPUs (AMD EPYC, Intel Xeon).", "CCSD(T) in a triple-zeta basis, and MP2 in a quadruple-zeta one, in the DFT code, 3 runs (34 to 44 atoms): 75 to 262 s each on one H200.", "PBE0 single points without and with spin–orbit coupling, in the DFT code, 2 runs (2 to 10 atoms): 3 to 4 s each on 4 vCPUs (AMD EPYC).", "CCSD(T) in a triple-zeta basis, and MP2 in a quadruple-zeta one, in the DFT code (2 atoms): 3 s on 4 vCPUs (AMD EPYC).", "CCSD(T) in a triple-zeta basis, and MP2 in a quadruple-zeta one, in the DFT code (10 atoms): 11 s on 8 vCPUs (AMD EPYC).", "search for the saddle point, with the learned potential OrbMol-v2 (44 atoms): 1,485 s on 4 vCPUs (Intel Xeon).", "PBE0-D3(BJ) saddle search and vibrations, in the DFT code (44 atoms): 749 s on 16 vCPUs (AMD EPYC)."]}